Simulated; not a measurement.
{"formula": "SiC", "space_group": "P3m1", "property": "self-trapping of a carrier as a small polaron", "of": {"carrier": "electron"}, "method": {"name": "r²SCAN supercell at one k-point, searched from several distortions in PBEsol, with the carrier's self-interaction avoided by taking its energy from an orbital of the distorted, neutral cell and its forces from a run with a twentieth of it", "program": "VASP 6.6.1, with our DFT code for the permittivities", "known_error": "In 34 cases in oxides and halides, of which only three were free holes, it agreed with measurement on whether a carrier traps itself."}, "notes": ["Only a few of the crystal's bonds and sites were distorted, so a trap elsewhere isn't ruled out.", "The remaining notes are on the crystal's structure and ground state.", "The gap in r²SCAN is typically 20 to 30% too narrow, by our tests."], "caution": "The crystal's structure or ground state is in some doubt; see the notes after the results.", "values": {"trapping_energy_eV": 0.0}, "structure": {"cell": {"a": 3.078, "c": 25.182}, "sites": [["Si", "1a", 0, 0, 0], ["Si", "1a", 0, 0, 0.2001], ["Si", "1a", 0, 0, 0.4001], ["Si", "1a", 0, 0, 0.6002], ["Si", "1b", "1/3", "2/3", 0.1001], ["Si", "1b", "1/3", "2/3", 0.5002], ["Si", "1b", "1/3", "2/3", 0.8001], ["Si", "1c", "2/3", "1/3", 0.3001], ["Si", "1c", "2/3", "1/3", 0.7], ["Si", "1c", "2/3", "1/3", 0.9001], ["C", "1a", 0, 0, 0.075], ["C", "1a", 0, 0, 0.275], ["C", "1a", 0, 0, 0.4751], ["C", "1a", 0, 0, 0.6752], ["C", "1b", "1/3", "2/3", 0.1753], ["C", "1b", "1/3", "2/3", 0.5754], ["C", "1b", "1/3", "2/3", 0.8753], ["C", "1c", "2/3", "1/3", 0.3753], ["C", "1c", "2/3", "1/3", 0.775], ["C", "1c", "2/3", "1/3", 0.9751]], "relaxed_in": "r²SCAN", "starting_structure": "a measured one from the Crystallography Open Database"}, "ground_state": {"method": "r²SCAN", "program": "our DFT code", "energy_above_hull_meV_per_atom": 0, "magnetic_order": "none"}, "notes_on_the_results": {"notes": ["The supercell has 180 atoms, and its images lie 9.2 Å apart. In that cell, at one mean-value k-point, away from Γ, VASP relaxed four starting distortions with PBEsol, in which none bound the electron, and then the likeliest of them with r²SCAN. In r²SCAN, at that k-point, the undistorted cell's lowest empty orbital is 52% on Si and 48% on C, counting only what lies within spheres about the atoms, which would miss much of it if it is s-like.", "No self-trapped electron was found. From the likeliest starting structure it spread too far to count as localised in both functionals, even when the forces that it exerts on the atoms were artificially increased. So the trapping energy is given as 0. A large polaron, wider than the cell, isn't ruled out.", "A starting distortion around a single atom was calculated for Si, and for no other element. A lower state may have been missed, since the starting structures covered three of the ten sites of Si.", "The remaining notes are on the crystal's structure and ground state.", "Another structure of this formula is level with the crystal within the error of its estimate. The estimate rests on a stored DFT result in VASP's r²SCAN, shifted by a fit to the scale of our DFT code's r²SCAN. Only the shift depends on a structure that a learned potential relaxed."]}, "run_times": {"this_property": ["Our DFT code, r²SCAN single point (20 atoms, 64 k-points): 9 s on 4 vCPUs (AMD EPYC 7R13).", "Our DFT code, r²SCAN DFPT Γ-point phonons, permittivity and Born charges with their ground state (20 atoms, 64 k-points, further k-points of its own for the field's response): 5 s on one H100 GPU."]}}